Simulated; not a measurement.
{"material": "amorphous As₄₈Ga₁₇Se₃₅", "nominal_atomic_percent": {"As": 48.0, "Ga": 17.0, "Se": 35.0}, "how_its_cells_were_made": "A learned potential (a NEP) cooled 6 melts of about 100 atoms (starting temperature 1200 K) at 0.7 K/ps, under 0.3 GPa, and another, PET-MAD, annealed them. VASP, in r²SCAN+rVV10 without spin, then relaxed each glass's atoms and volume at 0 K. The melts were cooled under a load, which was chosen to bring six trial glasses near their measured densities. So fast a quench leaves more disorder than a real glass has, and the composition may really crystallise or unmix.", "caution": "Some of these results are doubtful; see the notes after them.", "cell": "Number 4 of 6. One cell's values scatter about the glass's.", "atoms_in_the_cell": {"As": 49, "Ga": 17, "Se": 36}, "structure": {"method": "A learned potential's quench, last relaxed in r²SCAN+rVV10 by our DFT code.", "cubic_cell_side_angstrom": 14.039, "positions_angstrom": {"As": [[7.33, 0.08, 12.59], [13.13, 6.29, 14.02], [2.54, 10.37, 3.15], [4.49, 7.03, 2.89], [13.27, 12.47, 3.13], [2.75, 8.25, 13.11], [4.46, 6.4, 12.85], [5.52, 4.06, 8.04], [12.19, 8.4, 12.16], [3.79, 13.35, 12.61], [12.68, 10.53, 13.27], [13.76, 10.78, 9.67], [1.58, 4.28, 2.28], [6.84, 9.0, 11.18], [0.87, 6.61, 10.99], [7.78, 3.91, 7.0], [4.9, 10.51, 11.55], [6.45, 10.36, 2.55], [3.07, 8.96, 10.75], [2.65, 5.53, 9.65], [1.64, 6.53, 4.97], [13.22, 3.12, 10.35], [6.95, 7.5, 7.44], [4.64, 9.71, 13.9], [9.35, 8.96, 4.65], [9.66, 6.56, 4.83], [7.57, 9.59, 6.27], [4.79, 4.6, 2.62], [5.52, 9.77, 4.85], [4.51, 6.94, 10.44], [9.18, 1.75, 11.99], [12.0, 4.27, 13.05], [6.37, 7.96, 13.38], [11.77, 9.27, 9.82], [7.41, 5.94, 5.63], [2.02, 6.8, 2.5], [4.44, 4.28, 5.03], [13.63, 5.43, 7.64], [1.95, 4.05, 4.78], [13.75, 9.33, 1.09], [8.78, 4.66, 9.22], [11.51, 3.75, 1.38], [4.15, 6.74, 5.36], [0.9, 11.42, 1.7], [0.71, 10.77, 11.96], [1.2, 5.34, 13.05], [12.94, 5.53, 9.99], [5.24, 1.32, 12.2], [0.14, 3.13, 12.62]], "Ga": [[13.73, 0.68, 7.3], [10.72, 6.56, 6.99], [13.55, 11.3, 5.28], [7.08, 3.08, 0.45], [3.58, 12.62, 3.37], [12.15, 12.58, 10.13], [8.77, 10.15, 12.14], [6.8, 13.92, 2.31], [7.14, 0.58, 8.92], [0.71, 0.0, 4.31], [10.63, 12.89, 6.61], [8.24, 2.52, 3.4], [11.52, 1.54, 3.99], [9.89, 9.44, 1.03], [3.0, 1.74, 9.69], [7.06, 13.13, 5.27], [0.68, 13.24, 12.16]], "Se": [[13.52, 1.98, 5.22], [3.38, 3.68, 11.03], [6.97, 12.93, 10.59], [2.0, 0.35, 13.79], [4.82, 2.45, 0.23], [11.63, 10.71, 6.68], [11.53, 4.27, 7.3], [5.02, 12.75, 1.38], [6.57, 4.43, 10.18], [0.88, 2.44, 8.57], [8.08, 12.0, 3.35], [10.51, 13.49, 4.33], [11.76, 9.15, 2.48], [2.66, 13.49, 10.36], [1.36, 9.74, 5.14], [8.18, 12.95, 7.34], [9.93, 8.01, 12.96], [10.1, 3.37, 4.5], [12.53, 0.05, 11.91], [8.98, 11.42, 0.09], [1.04, 12.92, 6.61], [9.03, 1.9, 9.6], [11.62, 0.24, 8.33], [8.54, 1.22, 1.32], [8.44, 3.94, 12.76], [12.86, 7.63, 7.04], [4.9, 12.04, 5.51], [13.34, 5.21, 2.43], [8.07, 8.47, 2.58], [6.38, 1.26, 4.34], [2.79, 0.8, 3.58], [12.31, 1.58, 1.66], [7.23, 4.59, 2.37], [9.01, 7.25, 8.72], [10.11, 11.04, 10.2], [5.02, 1.61, 8.04]]}}, "density": {"method": "The volume that VASP's r²SCAN+rVV10 gave after the learned potential's quench.", "known_error": "It was about 4% under the measured density in 32 chalcogenide glasses and films.", "g_per_cm3": 4.62}, "thermal_conductivity": {"method": "Calculated by the harmonic theory of Allen and Feldman, in r²SCAN+rVV10 without spin, by our plane-wave PAW DFT code. That relaxed the cell's atoms again at its volume, to 0.003 eV/Å, and found its force constants by perturbation theory, at 420 eV and Γ. They were interpolated to 4×4×4 wavevectors, with the long-ranged forces of the Born charges. A mode's diffusivity sums its couplings to the others by the heat flux, and we gave that sum's delta function a Gaussian's standard deviation of 0.47 meV, which is four spacings of the lower half of the modes. The modes have Bose–Einstein statistics, and the structure is frozen at every temperature. Anharmonicity, the long free paths of sound waves, any electrons' heat and a film's interfaces are left out.", "known_error": "It usually reads low, and it failed its check on changes. For about 35 chalcogenide glasses and films at room temperature, it gave a median of about 0.75 of the measured value, and 0.6 to 1.15 for eight in ten. Most bulk selenides read about 0.7, as did Ge₂Sb₂Te₅, the best-measured film, while one laboratory's films and two Te-rich glasses mostly read high. It followed the changes among bulk Ge–Ga–Se glasses, but among like tellurides it did worse than assuming none. Other temperatures are unchecked, and many such glasses soften or crystallise below 600 K.", "at_300_k_w_per_m_k": 0.156, "along_x_y_and_z_at_300_k_w_per_m_k": [0.175, 0.146, 0.148], "by_temperature_w_per_m_k": {"100 K": 0.138, "150 K": 0.148, "200 K": 0.153, "250 K": 0.155, "300 K": 0.156, "400 K": 0.158, "500 K": 0.158, "600 K": 0.159}}, "dielectric_response": {"method": "Perturbation theory in r²SCAN+rVV10 by our DFT code, on one shifted k-point, with the ions' part from the harmonic modes at Γ. One soft mode can dominate that part in a cell.", "known_error": "These weren't checked against measurements, and defect levels in a quenched cell's gap can inflate them. In 99 chalcogenide cells the electronic constant was a median 6% above that of a method in VASP, and the static one 9%. In this cell, the program warned that the k-points may be too few for this response.", "electronic_dielectric_constant": 9.12, "static_dielectric_constant": 13.3, "mean_born_charges_e": {"As": 0.37, "Ga": 2.55, "Se": -1.7}}, "notes_on_the_results": {"caution": ["Some or all of this glass's cells have partly unmixed, into domains about as wide as a cell. So the values can depend on the cell's size, and needn't be a uniform glass's."]}, "run_times": ["r²SCAN+rVV10 relaxation, perturbation theory with a field and Allen–Feldman sums in our DFT code (102 atoms): 4,125 s on 16 vCPUs (AMD EPYC)."]}